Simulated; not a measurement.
{"step": "Al(acac)(CH3)2* → Al(CH3)2* + acac*", "abbreviations": {"acac": "acetylacetonate, C5H7O2"}, "face": "Mo(110)", "about": "Part of a network of reactions for the thermal atomic layer deposition of Mo on itself. The slab was cut from the crystal at rev-vdW-DF2's lattice (a = 3.149 Å), and is 6.7 Å thick, with its lowest 50% of atoms held. In rev-vdW-DF2's tests of this slab with Cl, CO and an adatom, a finer k-mesh than the energies' moved an energy of adsorption by up to 0.03 eV (1.5%), a wider cell (where the site was the same) by 0.02 eV (0.8%), and more held layers by 0.02 eV (0.9%), where the percentages are of those energies' mean size. ", "method": "Plane-wave PAW DFT in our DFT code. rev-vdW-DF2 made the structures and vibrations, from starts that learned potentials proposed, and r²SCAN+rVV10, optB88-vdW and RPBE are single points on those structures. optB88-vdW is close kin to rev-vdW-DF2, so their agreement shows little, and RPBE has no dispersion, so it binds large fragments too weakly. A star marks what is adsorbed. Each fragment is alone in its cell on a clean face, where a film that grows is crowded and rough. Energies are electronic, with no zero-point energy unless they say so. The slab is Mo100, with its lowest 50 atoms held, in a cell of 1.75 nm² by 25 Å, with a dipole correction. Its k-mesh is 2×2 shifted for structures and 3×3 for energies, which are extrapolated from a Gaussian smearing of 0.2 eV. Each energy had a search for lower electronic states. rev-vdW-DF2's also tested for a magnet, and the other methods have spin only where it found one. Wavenumbers are with the slab held still, so by the reduced mass the stretch of a bond to one of its atoms is too low, by up to about half where that atom is much the lighter. Reactants and products are each at their lowest found, and apart, from runs that aren't among those timed here. Free molecules and solids were relaxed in rev-vdW-DF2 too, in cells and meshes of their own, and each method has one cutoff for them and the slab. Atoms count as bonded within 1.22 times the sum of their covalent radii plus 0.1 Å, and hollows of different stacking aren't told apart.", "search": "The learned potential PET-MAD began 32 scans, and refined the lowest, which it also tried at 24 other places. Another learned potential climbed from 32 copies of the lowest tops. DFT tried 2 of the lowest paths, and a lower one may exist. Moves between sites and conformers are taken to be faster than the step. One calculator jumped between all these structures, which is the likely cause of any warning on its trajectory's energy.", "known_errors": ["Against 15 barriers of small molecules on Ru, Rh, Ir and NiAl, derived from measurements (three are those of functionals that match molecular beams, one of them RPBE), the mean absolute error was 0.41 eV (46% of the mean size) in rev-vdW-DF2, 0.50 (55%) in r²SCAN+rVV10, 0.35 (39%) in optB88-vdW and 0.16 (18%) in RPBE. On average rev-vdW-DF2 put the 7 from the gas 0.56 eV (77%) too low, the 5 splittings on the surface 0.29 eV (31%) too low and the 3 recombinations 0.28 eV (22%) too high. In rev-vdW-DF2, 29 differences between them of over 0.2 eV (0.87 on average) were 58% off, and 86% had the right sign. So rev-vdW-DF2 missed our pass mark (0.2 eV and 25%, with differences under 50% off and 85% right in sign). RPBE met it. Trends between faces are barely tested. No measured case had a halogen, a precursor or a large ligand, or was on Mo or a silicide.", "In all 26 whole reactions that were checked against tabulated enthalpies (of metal halides, carbonyls and RuO₄), all four methods put the way from the gaseous precursor to the film too far uphill, by a mean 1.6 to 1.9 eV a molecule (47% to 57% of the mean size). Their spread doesn't show this error, and how it's shared among the steps is unknown.", "A random 162 steps were searched again on PET-MAD alone, about three times as hard and from another seed. In rev-vdW-DF2 its top was over 0.1 eV lower (about 14% of a typical barrier) in 24, and that much higher in 11. Only 10 of the lower ones were converged saddles that lead to the products, and those were at most 0.5 eV lower.", "As a test of the program alone, VASP made r²SCAN+rVV10 single points on the same structures for 1099 steps of smaller fragments without spin. Its barriers differed from our DFT code's by a mean 0.004 eV (0.6% of their mean size), and by at most 0.03."], "outcome": "The top is a saddle that was converged on DFT's forces, with a negative curvature along its mode. DFT relaxations from its two sides gave the structures before and after it. Those could stop at 0.05 eV/Å, so either may be a shelf and no true minimum.", "top_above_the_reactants_eV": {"rev-vdW-DF2": 0.4, "r²SCAN+rVV10": 0.52, "optB88-vdW": 0.4, "RPBE": 0.22, "range": "0.30 eV, 78% of their mean size (0.12 eV without RPBE)"}, "top_above_the_free_molecule_eV": {"rev-vdW-DF2": -2.58, "r²SCAN+rVV10": -2.88, "optB88-vdW": -2.47, "RPBE": -0.24, "range": "2.64 eV, 129% of their mean size (0.41 eV without RPBE)", "signs": "agree"}, "reaction_energy_eV": {"rev-vdW-DF2": 0.36, "r²SCAN+rVV10": 0.45, "optB88-vdW": 0.38, "RPBE": 0.05, "range": "0.40 eV, 129% of their mean size (0.09 eV without RPBE)", "signs": "agree"}, "rates": {"about": "By transition-state theory, at kT/h over the highest in free energy of the top and the two sides, with no tunnelling, diffusion or count of equivalent paths. Where two fragments meet, a constant is per site, and is to be multiplied by both coverages. The adsorbate's atoms vibrate harmonically on a rigid slab, with imaginary modes and those under 50 cm⁻¹ raised to that, which understates the entropy of what is loosely bound.", "°C": [200, 300, 400], "forward": {"rev-vdW-DF2_zero_point_change_to_the_top_eV": -0.01, "rev-vdW-DF2_prefactor_over_the_top_at_300_°C_per_s": "2.0e+13", "log10_rate_constant_per_s": {"rev-vdW-DF2": [9.0, 9.8, 10.4], "r²SCAN+rVV10": [7.7, 8.8, 9.5], "optB88-vdW": [9.0, 9.8, 10.4], "RPBE": [10.9, 11.4, 11.7], "range": [3.2, 2.6, 2.2], "range_without_RPBE": [1.3, 1.0, 0.9]}}, "backward": {"rev-vdW-DF2_zero_point_change_to_the_top_eV": -0.01, "rev-vdW-DF2_prefactor_over_the_top_at_300_°C_per_s": "1.1e+12", "log10_rate_constant_per_s": {"rev-vdW-DF2": [11.7, 11.7, 11.8], "r²SCAN+rVV10": [11.3, 11.4, 11.5], "optB88-vdW": [11.8, 11.9, 11.9], "RPBE": [10.2, 10.6, 10.8], "range": [1.6, 1.3, 1.1], "range_without_RPBE": [0.5, 0.5, 0.4]}}, "from_the_gas": {"about": "Of an ideal gas that is trapped at every collision, and then either leaves or takes this step, on 15 sites a nm².", "collisions_per_site_and_s_at_10_Pa": [6500.0, 5900.0, 5400.0], "log10_chance_per_collision": {"rev-vdW-DF2": [0.0, 0.0, 0.0], "r²SCAN+rVV10": [0.0, 0.0, 0.0], "optB88-vdW": [0.0, 0.0, 0.0], "RPBE": [-4.1, -4.6, -4.9], "range": [4.1, 4.6, 4.9], "range_without_RPBE": [0.0, 0.0, 0.0]}}}, "in_rev-vdW-DF2": {"apart": {"Al(acac)(CH3)2*": "H to 1 Mo (×3); C to 2 Mo; O to 1 Mo (×2); C to 1 Mo (×2); C to 3 Mo", "Al(CH3)2*": "Al to 4 Mo; C to 1 Mo", "acac*": "C to 1 Mo (×2); O to 2 Mo (×2); C to 2 Mo"}, "along_the_path": {"before": {"eV_against_the_top_on_the_structures_mesh": -0.36, "parting_Al1–O23_Å": 1.93, "bonded": "Al to 3 Mo; C to 1 Mo (×3); O to 2 Mo (×2); C to 2 Mo"}, "top": {"eV_against_the_top_on_the_structures_mesh": 0.0, "parting_Al1–O23_Å": 3.18, "bonded": "Al to 2 Mo; C to 1 Mo (×3); O to 2 Mo (×2); C to 2 Mo"}, "after": {"eV_against_the_top_on_the_structures_mesh": -0.13, "parting_Al1–O23_Å": 4.21, "bonded": "Al to 4 Mo; C to 1 Mo (×3); O to 2 Mo (×2); C to 2 Mo"}}, "at_the_top": {"bonds_to_the_slab_Å": {"Al1–Mo(s)": [2.6, 2.76], "C2–Mo(s)": [2.53], "C14–Mo(s)": [2.24], "O15–Mo(s)": [2.12, 2.18], "C16–Mo(s)": [2.48, 2.65], "C18–Mo(s)": [2.23], "O23–Mo(s)": [2.1, 2.17]}, "own_bonds_Å": {"Al1–C2": 2.05, "Al1–C6": 1.97, "C10–C14": 1.51, "C14–O15": 1.41, "C14–C16": 1.45, "C16–C18": 1.46, "C18–C19": 1.51, "C18–O23": 1.42}, "bader_charge_e": -1.3, "bader_charges_e": {"Al1": 1.73, "C2": -0.73, "C6": -0.7, "C10": 0.03, "C14": 0.3, "O15": -1.08, "C16": -0.19, "C18": 0.26, "C19": 0.04, "O23": -1.08}, "work_function_eV": {"clean": 4.84, "with_it": 4.32}, "d_band_centre_of_the_bonded_atoms_when_clean_eV": -0.2, "largest_move_of_a_slab_atom_Å": 0.15, "wavenumbers_cm-1": "42i 62 81 90 103 112 126 133 137 150 189 206 212 222 235 242 261 262 271 354 384 404 466 469 494 497 542 600 623 627 640 679 778 782 846 912 977 998 1008 1046 1118 1158 1171 1184 1225 1290 1344 1349 1365 1386 1390 1396 1403 1415 1428 1429 2717 2874 2897 2925 2927 2928 2974 2997 2999 3017 3025 3029 3054", "structure_Å": "Al1 0.00 0.00 2.30; C2 2.02 -0.04 2.62; H3 2.95 -0.07 1.99; H4 2.07 -0.96 3.22; H5 2.17 0.84 3.26; C6 -0.85 -0.04 4.07; H7 -0.56 0.84 4.67; H8 -0.53 -0.94 4.62; H9 -1.95 -0.05 4.00; C10 4.74 -4.83 3.08; H11 5.75 -4.63 2.68; H12 4.64 -4.27 4.02; H13 4.66 -5.90 3.29; C14 3.68 -4.39 2.10; O15 3.85 -3.06 1.67; C16 2.34 -4.92 2.22; H17 2.31 -5.86 2.79; C18 1.04 -4.27 2.11; C19 0.06 -4.47 3.24; H20 -0.93 -4.07 2.96; H21 -0.05 -5.53 3.47; H22 0.40 -3.94 4.15; O23 1.10 -2.91 1.67; Mo(s) 1.68 0.04 0.11; Mo(s) -1.12 -0.06 -0.05; Mo(s) 3.49 -5.31 0.06; Mo(s) 2.54 -2.51 0.10; Mo(s) 5.27 -2.65 0.07; Mo(s) 0.77 -5.22 0.10; Mo(s) -0.21 -2.52 0.08"}}, "notes": ["Whatever has over nine atoms other than H is in a wider cell than the rest. Each energy is taken against its own cell's clean slab.", "No barrier was sought between the gas and its adsorbed state."], "run_times": ["a search for a fragment's poses with the learned potential PET-MAD (123 atoms): 992 s on 16 vCPUs (Intel Xeon).", "a search for a step's saddles with the learned potential PET-MAD (123 atoms): 2,181 s on 16 vCPUs (AMD EPYC).", "rev-vdW-DF2 search for a saddle and its ends in our DFT code, with the learned potential PET-MAD choosing the steps (123 atoms): 2,543 s on 16 vCPUs (Intel Xeon).", "rev-vdW-DF2 relaxation of a slab in our DFT code (100 atoms): 112 s on 16 vCPUs (AMD EPYC).", "rev-vdW-DF2 single point on a slab in our DFT code, with a search for lower electronic states, 3 runs (100 to 123 atoms): 64 to 739 s each on 16 vCPUs (AMD EPYC).", "r²SCAN+rVV10 single point on a slab in our DFT code, with a search for lower electronic states, 2 runs (100 to 123 atoms): 253 to 413 s each on 16 vCPUs (AMD EPYC, Intel Xeon).", "optB88-vdW single point on a slab in our DFT code, with a search for lower electronic states, 2 runs (100 to 123 atoms): 78 to 323 s each on 16 vCPUs (AMD EPYC, Intel Xeon).", "RPBE single point on a slab in our DFT code, with a search for lower electronic states, 2 runs (100 to 123 atoms): 63 to 97 s each on 16 vCPUs (AMD EPYC).", "searches for saddles and their ends with a learned potential, and not DFT (123 atoms): 30 s on one shared H100.", "rev-vdW-DF2 force constants of an adsorbate by finite differences in our DFT code, 4 runs (123 atoms): 1,381 to 2,482 s each on 16 vCPUs (AMD EPYC, Intel Xeon)."]}